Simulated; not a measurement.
{"formula": "KVHSe2O7", "space_group": "P2_1/m", "property": "orbital make-up of the electronic states", "method": {"name": "r²SCAN+U (U = 1 eV on V), with Löwdin's projections of the states", "program": "our DFT code", "known_error": "In our tests on eleven compounds of Cr to Ni, VASP's U, which acts on other orbitals than our DFT code's, gave the d states 1 to 9 points more of the valence edge, in one made the lowest empty state another band's, and moved the d states' centre up by up to 0.4 eV and the anion's p down by up to 0.6 in the five where those were compared, while another choice of orbitals often changes a share by 10 to 60% of itself."}, "notes": ["Our DFT code projects the states on free atoms' orbitals, made orthogonal by Löwdin's method, and our own script averages over energy, so counts and shares are approximate.", "A shell's centre is the mean energy of the middle 80% of its filled states, over all its element's atoms, and its marks are the means around their 10% and 90% points. Its count includes its share of the bonds, so a formally empty shell has one too.", "What a shell has below the lowest energy that is counted, as in the 2s bands of N, O and F, is left out, so its count can be short.", "Energies are from the valence-band top, and states are counted down to −12 eV, or −17 for K 3p. A shell may have gaps between its marks, so its centre is a mean and needn't be a level. Weight in a distant band can pull a mark far out, and the centre too.", "The U lowers the filled states of the shell that it acts on and raises the empty ones, so these figures depend on its size.", "The shares of the highest filled and the lowest empty state are means over any states that are degenerate with them. Those within 0.3 eV can differ, since a flatter band nearby can outweigh that state.", "The rest of the states lies in shells that aren't named, such as most elements' outer s, or in no orbital, as between the atoms. Most metals' empty p shells aren't projected on, so their neighbours' counts and shares take in part of that weight.", "These states are calculated without spin–orbit coupling, which would split Se 4p.", "The remaining notes are on the crystal's structure and ground state.", "r²SCAN+U can choose the wrong magnetic order, or give one to a crystal that really has none.", "A U can give moments to a compound with one d electron that really has none, as it does the metal SrVO₃, and VO₂, whose ions really pair."], "caution": "The crystal's structure or ground state is in some doubt; see the notes after the results.", "values": {"filled_shells": {"K 3p": {"electrons_per_atom": 6.0, "centre_eV": -12.11, "lower_mark_eV": -12.3, "upper_mark_eV": -11.8}, "V 3d": {"electrons_per_atom": 3.0, "centre_eV": -3.13, "lower_mark_eV": -6.0, "upper_mark_eV": 0.0}, "H 1s": {"electrons_per_atom": 0.3, "centre_eV": -7.66, "lower_mark_eV": -9.8, "upper_mark_eV": -4.7}, "Se 4p": {"electrons_per_atom": 2.1, "centre_eV": -5.83, "lower_mark_eV": -7.5, "upper_mark_eV": -2.1}, "O 2p": {"electrons_per_atom": 4.8, "centre_eV": -3.71, "lower_mark_eV": -6.9, "upper_mark_eV": -1.8}}, "shares_within_0.3_eV_of_the_valence_band_top_percent": {"V 3d": 71, "O 2p": 24, "Se 4p": 3, "the rest": 2}, "shares_within_0.3_eV_of_the_conduction_band_bottom_percent": {"V 3d": 69, "O 2p": 23, "Se 4p": 5, "the rest": 4}, "shares_of_the_highest_filled_state_percent": {"V 3d": 68, "O 2p": 26, "Se 4p": 3, "the rest": 2}, "shares_of_the_lowest_empty_state_percent": {"V 3d": 69, "O 2p": 23, "Se 4p": 4, "the rest": 4}}, "structure": {"cell": {"a": 4.08, "b": 10.468, "c": 7.846, "beta": 96.7}, "sites": [["K", "2e", 0.4018, 0.25, 0.9445], ["V", "2e", 0.5538, 0.25, 0.4425], ["H", "2a", 0, 0, 0], ["Se", "4f", 0.2058, 0.5109, 0.3098], ["O", "2e", 0.9527, 0.25, 0.4527], ["O", "4f", 0.114, 0.5739, 0.1082], ["O", "4f", 0.4274, 0.1205, 0.2606], ["O", "4f", 0.4879, 0.1169, 0.6193]], "relaxed_in": "r²SCAN+U (U = 1 eV on V)", "starting_structure": "a calculated one from the Materials Project"}, "ground_state": {"method": "r²SCAN+U", "program": "our DFT code", "energy_above_hull_meV_per_atom": 0, "magnetic_order": "antiferromagnetic"}, "notes_on_the_results": {"notes": ["The highest energy at which K 3p holds most of the states is −11.86 eV, with no empty range between that and the next filled states.", "The remaining notes are on the crystal's structure and ground state.", "The electrons with a U may settle in several states, and this is the lowest that a search found in this cell."]}, "run_times": {"this_property": ["Our DFT code, r²SCAN+U single point with density of states (24 atoms, 72 k-points, 588-point k-mesh for the density of states, spin-polarised): 3.4 min on 16 vCPUs (AMD EPYC)."]}}